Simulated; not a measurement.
{"formula": "SrPd9Ge2", "space_group": "I4_1/amd", "property": "orbital make-up of the electronic states", "method": {"name": "r²SCAN, with Löwdin's projections of the states", "program": "our DFT code", "known_error": "In our tests on 61 crystals, our DFT code and VASP agreed within 0.05 eV on a centre and 1 point on a share nine times in ten, but another choice of orbitals often changes a share by 10 to 60% of itself, and typically moves a centre by 0.1 eV, or by 0.3 for an early metal's d and 0.7 for a metal's p."}, "notes": ["Our DFT code projects the states on free atoms' orbitals, made orthogonal by Löwdin's method, and our own script averages over energy, so counts and shares are approximate.", "A shell's centre is the mean energy of the middle 80% of its filled states, over all its element's atoms, and its marks are the means around their 10% and 90% points. Its count includes its share of the bonds, so a formally empty shell has one too.", "Energies are from the Fermi level, and states are counted down to −12 eV, or −17 for Ge 4s and Ge 4p. A shell may have gaps between its marks, so its centre is a mean and needn't be a level. Weight in a distant band can pull a mark far out, and the centre too.", "Densities of states are of both spins, and are converged to about 5%, except beside narrow peaks and in dips. Those at the Fermi level are averaged over about 0.1 eV, so beside a steep edge they take in its tail.", "The rest of the states lies in shells that aren't named, such as most elements' outer s, or in no orbital, as between the atoms. Most metals' empty p shells aren't projected on, so their neighbours' counts and shares take in part of that weight.", "The empty d shell of Sr is projected on for the shares, and not for the counts.", "The d shell of Sr is wide enough to take in part of the neighbours' states, so its weight at the Fermi level can be too high."], "structure": {"origin_choice": 2, "cell": {"a": 10.904, "c": 6.751}, "sites": [["Sr", "4a", 0, 0.75, 0.125], ["Pd", "4b", 0, 0.25, 0.375], ["Pd", "32i", 0.1232, 0.051, 0.1859], ["Ge", "8d", 0, 0, 0.5]], "relaxed_in": "r²SCAN", "starting_structure": "a calculated one from the Alexandria database"}, "values": {"filled_shells": {"Pd 4d": {"electrons_per_atom": 9.4, "centre_eV": -2.74, "lower_mark_eV": -4.7, "upper_mark_eV": -0.9}, "Ge 4s": {"electrons_per_atom": 1.4, "centre_eV": -9.24, "lower_mark_eV": -10.4, "upper_mark_eV": -1.8}, "Ge 4p": {"electrons_per_atom": 2.6, "centre_eV": -4.4, "lower_mark_eV": -5.9, "upper_mark_eV": -1.3}}, "states_at_the_fermi_level_per_eV_per_atom": 0.38, "mean_states_per_eV_per_atom_in_ranges_from_the_fermi_level": {"−1.5 to 0 eV": 1.14, "−0.3 to 0 eV": 0.54, "0 to 0.3 eV": 0.34, "0 to 1.5 eV": 0.35}, "shares_at_the_fermi_level_percent": {"Pd 4d": 57, "Ge 4p": 13, "Ge 4s": 5, "Sr 4d": 4, "the rest": 21}, "states_at_the_fermi_level_per_eV_per_atom_of_its_element": {"Sr 4d": 0.2, "Pd 4d": 0.29, "Ge 4s": 0.12, "Ge 4p": 0.29}}, "ground_state": {"method": "r²SCAN", "program": "our DFT code", "energy_above_hull_meV_per_atom": 4, "magnetic_order": "none"}, "notes_on_the_results": {"notes": ["Within 1.5 eV of the Fermi level the density of states, per eV and atom and averaged over about 0.1 eV, is highest (1.70) at −1.15 eV. Within 1.5 eV of the Fermi level it is lowest (0.27) at +1.30 eV."]}, "run_times": {"this_property": ["Our DFT code, r²SCAN single point with density of states, 2 runs (24 atoms, 6×6×6 k-mesh, 12×12×12 k-mesh for the density of states): 65 s to 3.3 min each on 16 vCPUs.", "Of these, the runs added for the analysis of the shells (methods run: r²SCAN) used 53 vCPU-minutes.", "Of these, the runs added for the analysis of the Fermi level (methods run: r²SCAN) used 17 vCPU-minutes.", "A calculation may also rest on runs that weren't added for it."]}}